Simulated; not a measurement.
{"formula": "PuTa3O10", "space_group": "Fddd", "property": "effective masses", "method": {"name": "r²SCAN without spin–orbit coupling or phonons, as the bare bands' conductivity masses, averaged over each edge's carriers at 300 K", "program": "The DFT code and BoltzTraP2 26.3.1"}, "notes": ["A carrier's mass is the harmonic mean over directions.", "The distance to the next band is the least at one k-point, among the states within 0.1 eV of the edge.", "A density-of-states mass is that of one band with both spins which would hold as many carriers.", "The moments are held in their order, which a real crystal may have lost at 300 K. Another order, even of nearly the same energy, can halve or double a heavy mass.", "Values are capped at 50 mₑ. A heavier mass is only rough, and the interpolation's noise can make it far too light.", "In reality an actinide's 5f bands are much changed by spin–orbit coupling and by correlation, which are left out, so the figures for any edge that is made of them are only a rough guide.", "Coordinates of k are in the reciprocal axes of the conventional cell.", "The remaining notes are on the crystal's structure and ground state.", "A partly filled 5f shell has several states in r²SCAN, and a calculation can end in one that is up to 0.1 eV per atom above the lowest, with another gap and another ranking of the magnetic orders.", "r²SCAN puts the filled 5f levels of plutonium too high and the empty ones too low, so the real gap may be much wider than r²SCAN's, as it was by 1.5 to 2 eV in our tests of three dioxides.", "With spin–orbit coupling a gap in r²SCAN is usually too narrow, so it needn't be nearer the real one than the gap without.", "r²SCAN can choose the wrong magnetic order, or give one to a crystal that really has none."], "caution": "Some of these results are doubtful; see the notes after them.", "structure": {"origin_choice": 2, "cell": {"a": 7.438, "b": 12.845, "c": 15.95}, "sites": [["Pu", "8a", 0.125, 0.125, 0.125], ["Ta", "8b", 0.125, 0.125, 0.625], ["Ta", "16g", 0.125, 0.125, 0.387], ["O", "16f", 0.125, 0.3298, 0.125], ["O", "16g", 0.125, 0.125, 0.0107], ["O", "16g", 0.125, 0.125, 0.5017], ["O", "32h", 0.0704, 0.2724, 0.8788]], "relaxed_in": "r²SCAN", "starting_structure": "a guess, made by putting other elements into another crystal's structure, and relaxing or resizing it with learned potentials"}, "values": {"electron_mass_mₑ": 10, "electron_masses_by_direction_mₑ": {"along c": 4.3, "along a": 19, "along b": "over 50"}, "electron_density_of_states_mass_mₑ": 11, "effective_density_of_conduction_states_at_300_K_per_cm3": 9.6e+20, "conduction_bottom_at": "zone-boundary point k = (0, 1, 1)", "distance_to_the_next_conduction_band_of_its_spin_eV": 0.0, "distance_to_the_conduction_bottom_of_the_other_spin_eV": 0.57, "hole_mass_mₑ": "over 50", "hole_masses_by_direction_mₑ": {"along a": "over 50", "along b": "over 50", "along c": "over 50"}, "hole_density_of_states_mass_mₑ": 35, "effective_density_of_valence_states_at_300_K_per_cm3": 5.3e+21, "valence_top_at": "Γ", "distance_to_the_next_valence_band_of_its_spin_eV": 0.0, "distance_to_the_valence_top_of_the_other_spin_eV": 0.99}, "ground_state": {"method": "r²SCAN", "program": "dft", "energy_above_hull_meV_per_atom": 0, "magnetic_order": "ferromagnetic", "kind_of_order_is_decided_in_this_method": false}, "notes_on_the_results": {"notes": ["The conduction band comes within 0.02 eV of its bottom at a point near k = (0.05, 0.41, 0.89) too.", "Electrons, whose edge lies at the zone-boundary point k = (0, 1, 1): 4.35 mₑ along c, 18.9 along a and 92 along b, with a harmonic mean of 10.2. Their band comes within 0.02 eV of that edge at a point near k = (0.05, 0.41, 0.89), where the gap counts as direct. Their density-of-states mass, that of one band with both spins which would hold as many carriers as all their valleys do, is 11.3 mₑ. Two bands of one spin meet at the edge, to within 5 meV. The other spin's edge lies about 0.57 eV higher.", "The valence band comes within 0.02 eV of its top at a point near k = (0.05, 0.41, 0.89) too.", "Holes, whose edge lies at Γ: 200 mₑ along a, 220 along b and 530 along c, with a harmonic mean of 260. Their band comes within 0.02 eV of that edge at a point near k = (0.05, 0.41, 0.89), where the gap counts as direct. Their density-of-states mass, that of one band with both spins which would hold as many carriers as all their valleys do, is 35.3 mₑ. Two bands of one spin meet at the edge, to within 5 meV. The other spin's edge lies about 0.99 eV lower.", "HSE06 puts the conduction bottom near k = (0, 0, 0.67), so the electrons' masses may differ from these.", "HSE06 puts the valence top near k = (0.67, 0, 0), so the holes' masses may differ from these.", "The gap of these bands, 2.05 eV, is well under HSE06's, 4.27, so their edges may be other states than the real ones, or have other shapes.", "The remaining notes are on the crystal's structure and ground state.", "The ground state's moments on plutonium are the spins alone, without the orbital moments that spin–orbit coupling brings. The real moments on plutonium, and their order, may be quite different, or they may vanish.", "The magnetic order is undecided, since the lowest states are too close to rank with confidence."], "on_the_method": {"known_error": "We have no test on magnets or on bands as narrow as its electrons' and holes', whose masses depend strongly on the functional, and whose real carriers often hop as small polarons."}}, "run_times": {"this_property": ["r²SCAN single point with band energies, 6 runs (28 atoms, 120 k-points, spin-polarised): from 55 s (bands at 1 k-point) to 3.6 min (bands at 320 k-points) on 16 vCPUs (Intel Xeon), summing to 14 min.", "BoltzTraP2, band interpolation and Boltzmann transport (28 atoms, 12 bands, 262 irreducible k-points): 4 s on 4 vCPUs (AMD EPYC).", "Together these used 3.7 vCPU-hours."]}}